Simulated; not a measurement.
{"formula": "Mg2Ag4In", "space_group": "P1", "property": "Bader charges", "method": {"name": "r²SCAN, with Bader's analysis of the density", "program": "our DFT code", "known_error": "In our tests on over 100 crystals, our DFT code's and VASP's mean charges of an element differed by 0.01 e in the median, and by about 0.3 e at most, in perchlorates, where our DFT code's match a calculation with all the electrons."}, "notes": ["Sites are numbered by element in the order of the structure's list, and are given only where an element's atoms differ by 0.05 e or more.", "A Bader charge is not an oxidation state: in a salt it's usually smaller, and in an alloy it also counts how the atoms share the space.", "Our own script averages the atoms' charges, and gives any maximum of the density on a bond between two like atoms of a non-metal or metalloid to those atoms.", "Electrons between the atoms, as in an electride, count as an atom's unless the density has a maximum there."], "structure": {"cell": {"a": 7.098, "b": 7.139, "c": 7.165, "alpha": 105.61, "beta": 102.92, "gamma": 119.89}, "sites": [["Mg", "1a", 0, 0, 0], ["Mg", "1a", 0.0752, 0.6147, 0.5871], ["Mg", "1a", 0.3888, 0.4654, 0.9749], ["Mg", "1a", 0.5768, 0.7093, 0.5138], ["Ag", "1a", 0.0725, 0.4311, 0.1962], ["Ag", "1a", 0.2083, 0.7576, 0.0168], ["Ag", "1a", 0.2094, 0.2564, 0.4991], ["Ag", "1a", 0.3758, 0.9547, 0.4666], ["Ag", "1a", 0.517, 0.2908, 0.2733], ["Ag", "1a", 0.5579, 0.0734, 0.9007], ["Ag", "1a", 0.8713, 0.7012, 0.2381], ["Ag", "1a", 0.9107, 0.2184, 0.7319], ["In", "1a", 0.6949, 0.4632, 0.7586], ["In", "1a", 0.7188, 0.0199, 0.2711]], "relaxed_in": "r²SCAN", "starting_structure": "a calculated one from the Alexandria database"}, "values": {"mean_charges_e": {"Mg": 1.51, "Ag": -0.68, "In": -0.28}, "charges_of_unlike_sites_e": {"Ag1": -0.77, "Ag2": -0.72, "Ag3": -0.58, "Ag4": -0.52, "Ag5": -0.78, "Ag6": -0.34, "Ag7": -0.71, "Ag8": -1.05, "In1": -0.5, "In2": -0.06}, "mean_basin_volumes_Å3": {"Mg": 7.5, "Ag": 24.1, "In": 25.5}}, "ground_state": {"method": "r²SCAN", "program": "our DFT code", "energy_above_hull_meV_per_atom": 78, "magnetic_order": "none"}, "run_times": {"this_property": ["Our DFT code, r²SCAN single point with Bader charges (14 atoms, 7×7×7 k-mesh): 1.9 min on 16 vCPUs (Intel Xeon)."]}}